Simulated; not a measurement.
{"formula": "Ca6ZrO8", "space_group": "Fm-3m", "property": "infrared spectrum", "method": {"name": "r²SCAN, from the harmonic vibrations at Γ and the Born charges", "program": "dft", "known_error": "In our tests of r²SCAN on 200 measured infrared and Raman lines of 41 crystals, half of the frequencies were within 1.6% and nine in ten within 7%, soft ones worst, but no intensity was compared with a measurement."}, "notes": ["By symmetry, the optical modes are A1g + Eg + 2T2g, seen in Raman spectra alone; 6T1u, seen in infrared spectra alone; and A2u + Eu + T1g + 3T2u, seen in neither.", "The lines are at their harmonic, transverse frequencies. Stability away from Γ wasn't calculated. Intensities are areas, averaged over directions and for a mole of the formula as it's written. A relative one has the largest as 100, and is null where symmetry forbids the line. Only the main shares of the kinetic energy are given. A line with no motion named may still stretch bonds.", "The remaining notes are on the crystal's structure and ground state.", "The gap in r²SCAN is typically 20 to 30% too narrow, by our tests."], "values": {"infrared_active_lines": 6, "strongest_line_cm-1": 288, "its_intensity_km_per_mol": 6745, "total_intensity_km_per_mol": 10952, "highest_polar_longitudinal_frequency_cm-1": 597, "lines": [{"frequency_cm-1": 120, "symmetry": "T2u", "relative_intensity": null, "raman_active": false, "kinetic_energy": "Ca 97%"}, {"frequency_cm-1": 170, "symmetry": "T1u", "relative_intensity": 0, "raman_active": false, "kinetic_energy": "Zr 49%, Ca 46%"}, {"frequency_cm-1": 195, "symmetry": "Eu", "relative_intensity": null, "raman_active": false, "kinetic_energy": "Ca 100%"}, {"frequency_cm-1": 217, "symmetry": "T2u", "relative_intensity": null, "raman_active": false, "kinetic_energy": "Ca 93%"}, {"frequency_cm-1": 269, "symmetry": "T1u", "relative_intensity": 23, "raman_active": false, "kinetic_energy": "Ca 86%"}, {"frequency_cm-1": 288, "symmetry": "T1u", "relative_intensity": 100, "raman_active": false, "kinetic_energy": "Ca 53%, O 47%"}, {"frequency_cm-1": 296, "symmetry": "T1g", "relative_intensity": null, "raman_active": false, "kinetic_energy": "O 100%", "motion": "turns ZrO₆ groups"}, {"frequency_cm-1": 300, "symmetry": "T2u", "relative_intensity": null, "raman_active": false, "kinetic_energy": "O 90%", "motion": "bends ZrO₆ groups"}, {"frequency_cm-1": 325, "symmetry": "T1u", "relative_intensity": 14, "raman_active": false, "kinetic_energy": "O 74%, Ca 24%"}, {"frequency_cm-1": 336, "symmetry": "T2g", "relative_intensity": null, "raman_active": true, "kinetic_energy": "O 100%"}, {"frequency_cm-1": 387, "symmetry": "A2u", "relative_intensity": null, "raman_active": false, "kinetic_energy": "Ca 100%"}, {"frequency_cm-1": 404, "symmetry": "T1u", "relative_intensity": 6, "raman_active": false, "kinetic_energy": "O 48%, Ca 32%, Zr 20%"}, {"frequency_cm-1": 442, "symmetry": "Eg", "relative_intensity": null, "raman_active": true, "kinetic_energy": "O 100%", "motion": "stretches Zr–O antisymmetrically"}, {"frequency_cm-1": 446, "symmetry": "T1u", "relative_intensity": 19, "raman_active": false, "kinetic_energy": "O 83%", "motion": "stretches Zr–O antisymmetrically"}, {"frequency_cm-1": 487, "symmetry": "T2g", "relative_intensity": null, "raman_active": true, "kinetic_energy": "O 100%", "motion": "bends ZrO₆ groups"}, {"frequency_cm-1": 607, "symmetry": "A1g", "relative_intensity": null, "raman_active": true, "kinetic_energy": "O 100%", "motion": "stretches Zr–O symmetrically"}]}, "structure": {"cell": {"a": 9.542}, "sites": [["Ca", "24d", 0, 0.25, 0.25], ["Zr", "4a", 0, 0, 0], ["O", "8c", 0.25, 0.25, 0.25], ["O", "24e", 0.2214, 0, 0]], "relaxed_in": "r²SCAN", "starting_structure": "a calculated one, made by putting other elements into a structure from the Materials Project or the Crystallography Open Database and relaxing it with the learned potential PET-OMat"}, "ground_state": {"method": "r²SCAN", "program": "dft", "energy_above_hull_meV_per_atom": 16, "magnetic_order": "none"}, "notes_on_the_results": {"notes": ["The Born charges, as means over directions and each element's atoms, are 2.33 for Ca, 4.47 for Zr and −2.30 for O. A flat surface's strongest phonon polariton, at which the permittivity is −1, lies at 552 cm⁻¹."]}, "run_times": {"this_property": ["r²SCAN DFPT Γ-point phonons, permittivity and Born charges with their ground state (15 atoms, 4×4×4 k-mesh, 4×4×4 k-mesh for the density and further k-points of its own for the field's response): 22 s on 16 vCPUs (AMD EPYC)."]}}